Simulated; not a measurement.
{"step": "SiHI3* → SiHI2* + I*", "face": "CoSi₂(111)", "about": "Part of a network of reactions for the thermal atomic layer deposition of CoSi2 on itself. The slab was cut from the crystal at rev-vdW-DF2's lattice (a = 5.349 Å), and is 10.7 Å thick, with its lowest 50% of atoms held and Si outermost. In rev-vdW-DF2 it had the lowest surface energy of 18 endings of 9 low-index faces that aren't polar, each in its smallest cell, at chemical potentials midway between those of the film's equilibria with its two neighbouring solids. In rev-vdW-DF2's tests of this slab with Cl, CO and an adatom, a finer k-mesh than the energies' moved an energy of adsorption by up to 0.02 eV (1.6%), a wider cell (where the site was the same) by 0.01 eV (1.2%), and more held layers by 0.09 eV (7.5%), where the percentages are of those energies' mean size.", "method": "Plane-wave PAW DFT in our DFT code. rev-vdW-DF2 made the structures and vibrations, from starts that learned potentials proposed, and r²SCAN+rVV10, optB88-vdW and RPBE are single points on those structures. optB88-vdW is close kin to rev-vdW-DF2, so their agreement shows little, and RPBE has no dispersion, so it binds large fragments too weakly. A star marks what is adsorbed. Each fragment is alone in its cell on a clean face, where a film that grows is crowded and rough. Energies are electronic, with no zero-point energy unless they say so. The slab is Co36Si72, with its lowest 54 atoms held, in a cell of 1.12 nm² by 30 Å, with a dipole correction. Its k-mesh is 2×2 shifted for structures and 3×3 shifted for energies, which are extrapolated from a Gaussian smearing of 0.2 eV. Each energy had a search for lower electronic states. rev-vdW-DF2's also tested for a magnet, and the other methods have spin only where it found one. Wavenumbers are with the slab held still, so by the reduced mass the stretch of a bond to one of its atoms is too low, by up to about half where that atom is much the lighter. Reactants and products are each at their lowest found, and apart, from runs that aren't among those timed here. For a metal complex that any cycle doses, a whole silane, H2, O2, O3 and N2O, that is only among the forms in which it lands from the gas. Free molecules and solids were relaxed in rev-vdW-DF2 too, in cells and meshes of their own, and each method has one cutoff for them and the slab. Atoms count as bonded within 1.22 times the sum of their covalent radii plus 0.1 Å, and hollows of different stacking aren't told apart.", "search": "The learned potential PET-MAD began 18 scans and 40 guesses with the bonds half made, and refined the lowest, which it also tried at 24 other places. Another learned potential climbed from 32 copies of the lowest tops. DFT tried 4 of the lowest paths, and a lower one may exist. Moves between sites and conformers are taken to be faster than the step. One calculator jumped between all these structures, which is the likely cause of any warning on its trajectory's energy.", "known_errors": ["Against 15 barriers of small molecules on Ru, Rh, Ir and NiAl, derived from measurements (three are those of functionals that match molecular beams, one of them RPBE), the mean absolute error was 0.41 eV (46% of the mean size) in rev-vdW-DF2, 0.50 (55%) in r²SCAN+rVV10, 0.35 (39%) in optB88-vdW and 0.16 (18%) in RPBE. On average rev-vdW-DF2 put the 7 from the gas 0.56 eV (77%) too low, the 5 splittings on the surface 0.29 eV (31%) too low and the 3 recombinations 0.28 eV (22%) too high. In rev-vdW-DF2, 29 differences between them of over 0.2 eV (0.87 on average) were 58% off, and 86% had the right sign. So rev-vdW-DF2 missed our pass mark (0.2 eV and 25%, with differences under 50% off and 85% right in sign). RPBE met it. Trends between faces are barely tested. No measured case had a halogen, a precursor or a large ligand, or was on Mo or a silicide.", "A random 162 steps were searched again on PET-MAD alone, about three times as hard and from another seed. In rev-vdW-DF2 its top was over 0.1 eV lower (about 14% of a typical barrier) in 24, and that much higher in 11. Only 10 of the lower ones were converged saddles that lead to the products, and those were at most 0.5 eV lower.", "As a test of the program alone, VASP made r²SCAN+rVV10 single points on the same structures for 1099 steps of smaller fragments without spin. Its barriers differed from our DFT code's by a mean 0.004 eV (0.6% of their mean size), and by at most 0.03."], "outcome": "The top is a saddle that was converged on DFT's forces, with a negative curvature along its mode. DFT relaxations from its two sides gave the structures before and after it. Those could stop at 0.05 eV/Å, so either may be a shelf and no true minimum.", "top_above_the_reactants_eV": {"rev-vdW-DF2": 0.37, "r²SCAN+rVV10": 0.35, "optB88-vdW": 0.48, "RPBE": 0.59, "range": "0.24 eV, 54% of their mean size (0.13 eV without RPBE)"}, "top_above_the_free_molecule_eV": {"rev-vdW-DF2": -0.29, "r²SCAN+rVV10": -0.32, "optB88-vdW": -0.32, "RPBE": 0.91, "range": "1.23 eV, 267% of their mean size (0.03 eV without RPBE)", "signs": "differ, but only by RPBE's"}, "reaction_energy_eV": {"rev-vdW-DF2": -1.4, "r²SCAN+rVV10": -1.63, "optB88-vdW": -1.21, "RPBE": -1.09, "range": "0.54 eV, 41% of their mean size (0.42 eV without RPBE)", "signs": "agree"}, "rates": {"about": "By transition-state theory, at kT/h over the highest in free energy of the top and the two sides, with no tunnelling, diffusion or count of equivalent paths. Where two fragments meet, a constant is per site, and is to be multiplied by both coverages. The adsorbate's atoms vibrate harmonically on a rigid slab, with imaginary modes and those under 50 cm⁻¹ raised to that, which understates the entropy of what is loosely bound.", "°C": [200, 300, 400], "forward": {"rev-vdW-DF2_zero_point_change_to_the_top_eV": -0.03, "rev-vdW-DF2_prefactor_over_the_top_at_300_°C_per_s": "5.1e+12", "log10_rate_constant_per_s": {"rev-vdW-DF2": [9.0, 9.7, 10.2], "r²SCAN+rVV10": [9.3, 9.9, 10.4], "optB88-vdW": [7.9, 8.8, 9.4], "RPBE": [6.7, 7.8, 8.5], "range": [2.6, 2.1, 1.9], "range_without_RPBE": [1.4, 1.1, 1.0]}}, "backward": {"rev-vdW-DF2_zero_point_change_to_the_top_eV": -0.02, "rev-vdW-DF2_prefactor_over_the_top_at_300_°C_per_s": "5.1e+12", "log10_rate_constant_per_s": {"rev-vdW-DF2": [-6.0, -2.7, -0.4], "r²SCAN+rVV10": [-8.2, -4.5, -2.0], "optB88-vdW": [-5.1, -2.0, 0.2], "RPBE": [-5.1, -2.0, 0.2], "range": [3.1, 2.5, 2.2], "range_without_RPBE": [3.1, 2.5, 2.2]}}, "from_the_gas": {"about": "Of an ideal gas that is trapped at every collision, and then either leaves or takes this step, on 15 sites a nm².", "collisions_per_site_and_s_at_10_Pa": [4000.0, 3600.0, 3300.0], "log10_chance_per_collision": {"rev-vdW-DF2": [-1.9, -2.3, -2.5], "r²SCAN+rVV10": [-1.7, -2.1, -2.3], "optB88-vdW": [-1.6, -2.0, -2.3], "RPBE": [-14.7, -12.8, -11.5], "range": [13.1, 10.8, 9.2], "range_without_RPBE": [0.3, 0.3, 0.2]}}}, "in_rev-vdW-DF2": {"apart": {"SiHI3*": "no bond to the slab", "I*": "I to 1 Co and 1 Si", "SiHI2*": "Si to 1 Co and 2 Si"}, "along_the_path": {"before": {"eV_against_the_top_on_the_structures_mesh": -0.38, "parting_Si2–I5_Å": 2.46, "bonded": "no bond to the slab"}, "top": {"eV_against_the_top_on_the_structures_mesh": 0.0, "parting_Si2–I5_Å": 2.79, "bonded": "I to 1 Co and 2 Si"}, "after": {"eV_against_the_top_on_the_structures_mesh": -1.21, "parting_Si2–I5_Å": 3.5, "bonded": "Si to 1 Si; I to 1 Co and 1 Si"}}, "at_the_top": {"bonds_to_the_slab_Å": {"I5–Co(s)": [2.64], "I5–Si(s)": [2.93, 3.13]}, "own_bonds_Å": {"I1–Si2": 2.52, "Si2–H3": 1.5, "Si2–I4": 2.48, "Si2–I5": 2.79}, "bader_charge_e": -0.1, "bader_charges_e": {"I1": -0.37, "Si2": 1.47, "H3": -0.61, "I4": -0.42, "I5": -0.17}, "work_function_eV": {"clean": 5.15, "with_it": 4.76}, "d_band_centre_of_the_bonded_atoms_when_clean_eV": -1.26, "largest_move_of_a_slab_atom_Å": 0.16, "wavenumbers_cm-1": "57i 13 20 26 35 43 50 66 95 137 288 345 625 669 2095", "structure_Å": "I1 0.00 0.00 3.15; Si2 -2.51 -0.10 3.31; H3 -2.70 -0.63 4.70; I4 -3.51 2.16 3.37; I5 -4.00 -2.12 2.10; Co(s) -3.64 -2.17 -0.52; Si(s) -5.64 -3.34 0.00; Si(s) -3.65 0.13 -0.05"}}, "notes": ["SiHI3* is taken as it lands from the gas, with no full bond from its Si to the slab. A form with one may be much lower, and may be the one in which it lands on another face.", "In RPBE the reactant lies above the free molecule at this structure, so that method's rates here mean little."], "run_times": ["a search for a fragment's poses with the learned potential PET-MAD (113 atoms): 763 s on 16 vCPUs (AMD EPYC).", "a search for a step's saddles with the learned potential PET-MAD (113 atoms): 2,764 s on 16 vCPUs (AMD EPYC).", "rev-vdW-DF2 search for a saddle and its ends in our DFT code, with the learned potential PET-MAD choosing the steps, 2 runs (113 atoms): 877 to 916 s each on 16 vCPUs (AMD EPYC).", "rev-vdW-DF2 relaxation of a slab in our DFT code (108 atoms): 32 s on 16 vCPUs (AMD EPYC).", "rev-vdW-DF2 single point on a slab in our DFT code, with a search for lower electronic states, 3 runs (108 to 113 atoms): 27 to 418 s each on 16 vCPUs (AMD EPYC).", "r²SCAN+rVV10 single point on a slab in our DFT code, with a search for lower electronic states, 2 runs (108 to 113 atoms): 159 to 357 s each on 16 vCPUs (AMD EPYC).", "optB88-vdW single point on a slab in our DFT code, with a search for lower electronic states, 2 runs (108 to 113 atoms): 43 to 66 s each on 16 vCPUs (AMD EPYC).", "RPBE single point on a slab in our DFT code, with a search for lower electronic states, 2 runs (108 to 113 atoms): 38 to 52 s each on 16 vCPUs (AMD EPYC).", "searches for saddles and their ends with a learned potential, and not DFT (113 atoms): 19 s on one shared H100.", "rev-vdW-DF2 force constants of an adsorbate by finite differences in our DFT code (113 atoms): 491 s on 16 vCPUs (AMD EPYC)."]}